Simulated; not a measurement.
{"formula": "PmTb2HoN4", "space_group": "P2/m", "property": "band gap", "method": {"name": "HSE06, without phonons or spin–orbit coupling", "program": "our DFT code", "known_error": "In our tests on six semiconductors with 4f electrons in the core, HSE06's gap was narrower than the measured one, mostly an edge of absorption, by 0.35 eV on average and by up to 0.6."}, "notes": ["Real 4f levels can lie within the gap, and absorb light below it.", "Coordinates of k are in the reciprocal axes of the conventional cell.", "The remaining notes are on the crystal's structure and ground state.", "Pm, Tb and Ho are calculated as trivalent, with their 4f electrons held in the core, so those moments and levels are left out. Their PAW files are pslibrary's, regenerated with an added f projector that was set by agreement with VASP."], "structure": {"cell": {"a": 6.067, "b": 3.503, "c": 6.069, "beta": 109.46}, "sites": [["Pm", "1a", 0, 0, 0], ["Tb", "1e", 0.5, 0.5, 0], ["Tb", "1g", 0.5, 0, 0.5], ["Ho", "1f", 0, 0.5, 0.5], ["N", "2m", 0.2505, 0, 0.7454], ["N", "2n", 0.2541, 0.5, 0.2563]], "relaxed_in": "r²SCAN", "starting_structure": "a calculated one from the Alexandria database"}, "values": {"band_gap_eV": 0.74, "gap_type": "direct", "valence_top_at": "Γ", "conduction_bottom_at": "Γ", "least_direct_gap_eV": 0.74}, "ground_state": {"method": "r²SCAN", "program": "our DFT code", "energy_above_hull_meV_per_atom": 18, "band_gap_eV": 0.26, "magnetic_order_without_4f_moments": "none"}, "notes_on_the_results": {"notes": ["The conduction bands are as low at the zone-boundary point k = (0.5, 0.5, −0.5), to within 0.01 eV."]}, "run_times": {"this_property": ["Our DFT code, HSE06 single point with band energies, 2 runs (8 atoms, 128 k-points): 1.7 min (bands at 1 k-point) and 3.7 min (bands at 5 k-points) on 16 vCPUs (Intel Xeon)."]}}